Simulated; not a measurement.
{"formula": "Ag2GaGeSe4", "space_group": "I-4", "property": "orbital make-up of the electronic states", "method": {"name": "r²SCAN+rVV10, with Löwdin's projections of the states", "program": "our DFT code", "known_error": "In our tests on 61 crystals, our DFT code and VASP agreed within 0.05 eV on a centre and 1 point on a share nine times in ten, but another choice of orbitals often changes a share by 10 to 60% of itself, and typically moves a centre by 0.1 eV, or by 0.3 for an early metal's d and 0.7 for a metal's p."}, "notes": ["Our DFT code projects the states on free atoms' orbitals, made orthogonal by Löwdin's method, and our own script averages over energy, so counts and shares are approximate.", "A shell's centre is the mean energy of the middle 80% of its filled states, over all its element's atoms, and its marks are the means around their 10% and 90% points. Its count includes its share of the bonds, so a formally empty shell has one too.", "Energies are from the Fermi level, and states are counted down to −12 eV, or −17 for Ga 4s, Ga 4p, Ge 4s, Ge 4p and Se 4p. A shell may have gaps between its marks, so its centre is a mean and needn't be a level. Weight in a distant band can pull a mark far out, and the centre too.", "Densities of states are of both spins, and are converged to about 5%, except beside narrow peaks and in dips. Those at the Fermi level are averaged over about 0.1 eV, so beside a steep edge they take in its tail.", "The rest of the states lies in shells that aren't named, such as most elements' outer s, or in no orbital, as between the atoms. Most metals' empty p shells aren't projected on, so their neighbours' counts and shares take in part of that weight.", "These states are calculated without spin–orbit coupling, which would split Se 4p."], "structure": {"cell": {"a": 6.006, "c": 11.336}, "sites": [["Ag", "2a", 0, 0, 0], ["Ag", "2c", 0, 0.5, 0.25], ["Ga", "2b", 0, 0, 0.5], ["Ge", "2d", 0, 0.5, 0.75], ["Se", "8g", 0.2286, 0.2404, 0.6217]], "relaxed_in": "r²SCAN+rVV10", "starting_structure": "a calculated one from the Alexandria database"}, "values": {"filled_shells": {"Ag 4d": {"electrons_per_atom": 9.8, "centre_eV": -4.32, "lower_mark_eV": -5.3, "upper_mark_eV": -2.5}, "Ga 4s": {"electrons_per_atom": 1.1, "centre_eV": -8.53, "lower_mark_eV": -14.8, "upper_mark_eV": -4.9}, "Ga 4p": {"electrons_per_atom": 1.7, "centre_eV": null, "lower_mark_eV": null, "upper_mark_eV": -2.5}, "Ge 4s": {"electrons_per_atom": 1.7, "centre_eV": -8.54, "lower_mark_eV": -13.7, "upper_mark_eV": -1.0}, "Ge 4p": {"electrons_per_atom": 2.0, "centre_eV": null, "lower_mark_eV": null, "upper_mark_eV": -2.7}, "Se 4p": {"electrons_per_atom": 4.6, "centre_eV": -3.93, "lower_mark_eV": -6.7, "upper_mark_eV": -1.6}}, "states_at_the_fermi_level_per_eV_per_atom": 0.51, "mean_states_per_eV_per_atom_in_ranges_from_the_fermi_level": {"−1.5 to 0 eV": 0.19, "−0.3 to 0 eV": 0.36, "0 to 0.3 eV": 0.42, "0 to 1.5 eV": 0.17}, "shares_at_the_fermi_level_percent": {"Se 4p": 60, "Ge 4s": 22, "Ag 4d": 5, "Ga 4p": 3, "Ga 4s": 1, "Ge 4p": 1, "the rest": 8}, "states_at_the_fermi_level_per_eV_per_atom_of_its_element": {"Ag 4d": 0.095, "Ga 4s": 0.052, "Ga 4p": 0.13, "Ge 4s": 0.89, "Ge 4p": 0.036, "Se 4p": 0.61}}, "ground_state": {"method": "r²SCAN+rVV10", "program": "our DFT code", "energy_above_hull_meV_per_atom": 104, "magnetic_order": "none"}, "notes_on_the_results": {"notes": ["Part of Ga 4p lies far down, among the s bands, which pull its lower mark down to −14.2 eV, and can pull its centre too, which comes out at −6.89 eV, so neither is given as a value.", "Part of Ge 4p lies far down, among the s bands, which pull its lower mark down to −14.0 eV, and can pull its centre too, which comes out at −5.61 eV, so neither is given as a value.", "Within 1.5 eV of the Fermi level the density of states, per eV and atom and averaged over about 0.1 eV, is highest (0.78) at the lower end of that range. Unaveraged, it is under 0.002, as in a gap or a very light band, from about +0.27 to +0.82 eV."]}, "run_times": {"this_property": ["Our DFT code, r²SCAN+rVV10 single point with density of states (8 atoms, 7×7×7 k-mesh, 13×13×13 k-mesh for the density of states): 41 s on 16 vCPUs (AMD EPYC)."]}}